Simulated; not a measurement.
{"formula": "PuIr2Si2", "space_group": "P4/nmm", "property": "Bader charges", "method": {"name": "r²SCAN, with Bader's analysis of the density", "program": "our DFT code", "known_error": "In our tests on over 100 crystals, our DFT code's and VASP's mean charges of an element differed by 0.01 e in the median, and by about 0.3 e at most, in perchlorates, where our DFT code's match a calculation with all the electrons."}, "notes": ["Sites are numbered by element in the order of the structure's list, and are given only where an element's atoms differ by 0.05 e or more.", "A Bader charge is not an oxidation state: in a salt it's usually smaller, and in an alloy it also counts how the atoms share the space.", "Our own script averages the atoms' charges, and gives any maximum of the density on a bond between two like atoms of a non-metal or metalloid to those atoms.", "Electrons between the atoms, as in an electride, count as an atom's unless the density has a maximum there.", "The values leave out spin–orbit coupling.", "The remaining notes are on the crystal's structure and ground state.", "A real form can lie above another if it is made at high pressure or temperature. DFT can also misrank two forms, as r²SCAN puts rutile above anatase, and hcp Co above bcc.", "A partly filled 5f shell has several states in r²SCAN, and a calculation can end in one that is up to 0.1 eV per atom above the lowest, with another gap and another ranking of the magnetic orders. In our tests, r²SCAN's volumes for metals with moments on plutonium ran from 6% too small to 10% too large.", "The ground state's moments on plutonium are the spins alone, without the orbital moments that spin–orbit coupling brings. The real moments on plutonium, and their order, may be quite different, and in many such metals they vanish.", "DFT can miss strong correlation in the 5f bands of plutonium, so the real states at the Fermi level may be quite different.", "r²SCAN can give a metal moments that are too large, or that the real one lacks, and can choose the wrong order."], "caution": "The crystal's structure or ground state is in some doubt; see the notes after the results.", "values": {"mean_charges_e": {"Pu": 1.57, "Ir": -1.85, "Si": 1.06}, "charges_of_unlike_sites_e": {"Ir1": -1.43, "Ir2": -2.26}, "mean_basin_volumes_Å3": {"Pu": 18.9, "Ir": 22.3, "Si": 10.3}}, "structure": {"origin_choice": 2, "cell": {"a": 4.139, "c": 9.815}, "sites": [["Pu", "2c", 0.25, 0.25, 0.2558], ["Ir", "2a", 0.75, 0.25, 0], ["Ir", "2c", 0.25, 0.25, 0.627], ["Si", "2b", 0.75, 0.25, 0.5], ["Si", "2c", 0.25, 0.25, 0.8701]], "relaxed_in": "r²SCAN", "starting_structure": "a calculated one from the Materials Project"}, "ground_state": {"method": "r²SCAN", "program": "our DFT code", "energy_above_hull_meV_per_atom": 34, "magnetic_order": "antiferromagnetic"}, "notes_on_the_results": {"notes": ["The remaining notes are on the crystal's structure and ground state.", "The crystal lies 34 meV per atom above another structure of this formula, one built by analogy with a form of UIr₂Si₂, in space group I4/mmm.", "In its magnetic order, a distortion strains the crystal by up to 0.3% and shifts atoms by up to 0.02 Å, which is averaged out in the structure that is given."]}, "run_times": {"this_property": ["Our DFT code, r²SCAN single point with Bader charges (20 atoms, 252 k-points, spin-polarised): 83 s on 16 vCPUs (AMD EPYC)."]}}